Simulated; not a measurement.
{"formula": "Ti2FeB2", "space_group": "Cmmm", "property": "optical response and colour of a metal", "method": {"name": "r²SCAN", "program": "dft", "known_error": "In our tests on 21 metals, its reflectance near 633 nm missed the measured one by 4 percentage points in the median, but by 19 to 28 in copper, TiN and AuAl₂, and in an earlier test by 38 in VN."}, "notes": ["The spectrum is that of independent particles, without local fields or spin–orbit coupling. The free electrons' damping isn't calculated, but taken as 0.1 eV. The transitions between bands are smeared by 0.1 eV, and their lifetimes, which would smooth peaks and dips, are left out.", "A reflectance is a flat surface's at normal incidence, and the colour is that of its mirror reflection in daylight. They and ε are means over polarisations. The film is free-standing and has that mean ε, and the sunlight is AM1.5G. The sphere is far smaller than the wavelength, and a value for a range is a mean over photon energy.", "These are the figures of the magnetic order that is given, and can change much with that order. The plasma energy and colour can be far off if the moments are false.", "The lowest plasmon is taken as the first energy at which ε₁ rises through zero with an ε₂ under 2, or under 5 if that zero is sharp. The strongest peak of energy loss can lie far higher. Over 8 eV ε₁ often grazes zero, so the plasmon can be many eV wide, and another zero could have counted. Its energy hasn't been tested against measurement.", "The remaining notes are on the crystal's structure and ground state.", "r²SCAN puts the magnetic metals Cr, Fe and Co too low in energy beside many of their compounds, so one that has been made can seem unstable, most of all where that element is among its competing phases.", "r²SCAN can give a metal moments that are too large, or that the real one lacks, and can choose the wrong order."], "values": {"unscreened_plasma_energy_of_free_electrons_eV": 4.23, "least_unscreened_plasma_energy_over_polarisations_eV": 2.66, "polarisation_of_plasmon_and_onset": "along a", "lowest_plasmon_eV": 21.02, "interband_onset_eV": null, "reflectance_percent": {"450 nm": 50, "550 nm": 49, "633 nm": 52, "650 nm": 52}, "permittivity_at_633_nm": {"ε1": 3.1, "ε2": 21}, "interband_ε2": {"0.5 eV": 45, "0.75 eV": 26, "1 eV": 26, "1.25 eV": 24, "1.5 eV": 24, "2 eV": 20, "3 eV": 18, "5 eV": 11}, "colour_CIELAB": {"L*": 76, "a*": 1, "b*": -1, "C*": 1}, "sunlight_absorbed_by_an_opaque_piece_percent": 45, "daylight_through_a_10_nm_film_percent": 23, "width_of_hyperbolic_range_eV": 0.0, "absorption_of_a_small_sphere_in_water_um2_per_um3": {"400 to 700 nm": 12, "700 to 1350 nm": 5.3}, "mean_interband_ε2_from_800_to_2500_nm": 27}, "structure": {"cell": {"a": 3.021, "b": 10.93, "c": 3.161}, "sites": [["Ti", "4i", 0, 0.1332, 0], ["Fe", "2c", 0.5, 0, 0.5], ["B", "4j", 0, 0.2929, 0.5]], "relaxed_in": "r²SCAN", "starting_structure": "a calculated one from the Open Quantum Materials Database"}, "ground_state": {"method": "r²SCAN", "program": "dft", "energy_above_hull_meV_per_atom": 34, "magnetic_order": "antiferromagnetic"}, "notes_on_the_results": {"notes": ["The free electrons' plasma energy is 4.23 eV (5.0 along a, 2.7 along b and 4.7 along c). The plasmon is given for light polarised along a, where the crystal conducts best. That polarisation's ε₁ first rises through zero at 1.15 eV, but with an ε₂ of 21 that is too damped to count as a plasmon. The lowest zero that is sharp, or has little loss, is the plasmon at 21.02 eV.", "For light polarised along a, the ε₂ of the transitions between bands is already over 1 at 0.3 eV, the lowest energy that is looked at, so no onset is given. A clear window, in which it stays under 1 just above the plasmon, is looked for only where the plasmon lies under 5 eV.", "At 633 nm, depending on the polarisation, it reflects 51% along a, 56% along b and 48% along c, a contrast of 9 points by the unrounded values.", "The absorption of a small sphere of it in water has no strong, clear peak between 0.5 and 5 eV, but rises to 46 μm² per μm³ by 5 eV. The sphere's plasmon needs ε₁ near −3.5 and a small ε₂.", "From 0.61 eV to 1.57 eV, ε₁ is negative for one polarisation and positive for another, and that is the widest of several such stretches. But to count as hyperbolic it has to be larger in size than ε₂ in both, and no such range is 0.05 eV wide. Within that stretch it comes nearest at 0.84 eV, where ε is −14 + 22i along a, 16 + 26i along b and −19 + 34i along c.", "The remaining notes are on the crystal's structure and ground state.", "Another structure of this formula, one from Alexandria in space group P4/mbm, lies 18 meV per atom below the crystal."]}, "run_times": {"this_property": ["r²SCAN single point with independent-particle optics (10 atoms, 864 k-points, 216-point k-mesh for the optics, 114 bands, k·p interpolation between the k-points, spin-polarised): 99 s on 16 vCPUs (Intel Xeon)."]}}